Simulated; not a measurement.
{"formula": "AgVO2(SeO3)", "space_group": "Pbcm", "property": "shifts of the vibrations at Γ with pressure", "method": {"name": "harmonic modes at Γ, from force constants by perturbation theory in r²SCAN, in cells with 2% less and more volume, with the shape and atoms relaxed", "program": "The DFT code, with our own scripts for the modes and their slopes", "known_error": "In our tests on 14 insulators without moments, half of 62 measured slopes, all under 10 cm⁻¹ per GPa, were met within 0.4, and nine in ten within 1.1."}, "notes": ["A Grüneisen parameter is −d ln ν/d ln V, and a slope is that times the frequency over the bulk modulus, both at zero pressure and 0 K.", "A line whose frequency is imaginary or zero is given no shift.", "Under 50 cm⁻¹ neither a Grüneisen parameter nor a slope counts as a value, since a small error in the forces can change them much.", "In our tests, two codes' Grüneisen parameters differed by up to 0.15 for lines above 170 cm⁻¹, and mostly by up to 0.4 for those from 90 to 150, and none under 90 was compared. For a line near 90 cm⁻¹ that pressure softens fast, they were −5.9 and −4.4.", "Polar modes are taken at their transverse frequencies.", "A negative frequency is an imaginary one.", "Wavevectors q are in the reciprocal axes of the conventional cell.", "The remaining notes are on the crystal's structure and ground state.", "r²SCAN puts Cu's and Ag's filled d levels too high, so such a compound's gap is typically 0.8 to 1.5 eV too narrow, and can close."], "caution": "Some of these results are doubtful; see the notes after them.", "structure": {"cell": {"a": 4.145, "b": 20.187, "c": 5.22}, "sites": [["Ag", "4d", 0.1274, 0.0171, 0.25], ["V", "4d", 0.0517, 0.6927, 0.25], ["Se", "4d", 0.3077, 0.3791, 0.25], ["O", "4c", 0.0403, 0.25, 0], ["O", "4d", 0.3882, 0.4607, 0.25], ["O", "4d", 0.4358, 0.6876, 0.25], ["O", "8e", 0.0384, 0.1196, 0.0046]], "relaxed_in": "r²SCAN", "starting_structure": "a calculated one from the Materials Project"}, "values": {"highest_mode_slope_cm-1_per_GPa": null, "highest_mode_gruneisen_parameter": null, "least_gruneisen_parameter_of_modes_from_50_cm-1": null, "modes": [{"frequency_cm-1": -187, "symmetry": "B1u", "allowed_in": "infrared", "gruneisen_parameter": null, "slope_cm-1_per_GPa": null, "kinetic_energy_and_motion": "O 66%, V 34%; stretches V–O"}, {"frequency_cm-1": -186, "symmetry": "B2g", "allowed_in": "Raman", "gruneisen_parameter": null, "slope_cm-1_per_GPa": null, "kinetic_energy_and_motion": "O 66%, V 34%; stretches V–O"}, {"frequency_cm-1": -27, "symmetry": "B1u", "allowed_in": "infrared", "gruneisen_parameter": null, "slope_cm-1_per_GPa": null, "kinetic_energy_and_motion": "O 49%, Ag 37%"}, {"frequency_cm-1": 28, "symmetry": "Au", "allowed_in": "neither Raman nor infrared", "gruneisen_parameter": null, "slope_cm-1_per_GPa": null, "kinetic_energy_and_motion": "Ag 95%"}, {"frequency_cm-1": 30, "symmetry": "Ag", "allowed_in": "Raman", "gruneisen_parameter": null, "slope_cm-1_per_GPa": null, "kinetic_energy_and_motion": "Se 29%, O 28%, Ag 23%"}, {"frequency_cm-1": 33, "symmetry": "B2u", "allowed_in": "infrared", "gruneisen_parameter": null, "slope_cm-1_per_GPa": null, "kinetic_energy_and_motion": "Ag 72%"}, {"frequency_cm-1": 38, "symmetry": "B2g", "allowed_in": "Raman", "gruneisen_parameter": null, "slope_cm-1_per_GPa": null, "kinetic_energy_and_motion": "O 55%, V 33%"}, {"frequency_cm-1": 50, "symmetry": "B3u", "allowed_in": "infrared", "gruneisen_parameter": null, "slope_cm-1_per_GPa": null, "kinetic_energy_and_motion": "Ag 50%, Se 21%, O 18%"}, {"frequency_cm-1": 54, "symmetry": "B2g", "allowed_in": "Raman", "gruneisen_parameter": null, "slope_cm-1_per_GPa": null, "kinetic_energy_and_motion": "O 63%, Se 22%"}, {"frequency_cm-1": 54, "symmetry": "B1g", "allowed_in": "Raman", "gruneisen_parameter": null, "slope_cm-1_per_GPa": null, "kinetic_energy_and_motion": "Ag 66%, Se 19%"}, {"frequency_cm-1": 75, "symmetry": "Ag", "allowed_in": "Raman", "gruneisen_parameter": null, "slope_cm-1_per_GPa": null, "kinetic_energy_and_motion": "Ag 66%, O 15%"}, {"frequency_cm-1": 76, "symmetry": "B1u", "allowed_in": "infrared", "gruneisen_parameter": null, "slope_cm-1_per_GPa": null, "kinetic_energy_and_motion": "O 59%, Ag 28%"}, {"frequency_cm-1": 77, "symmetry": "B1g", "allowed_in": "Raman", "gruneisen_parameter": null, "slope_cm-1_per_GPa": null, "kinetic_energy_and_motion": "Ag 41%, O 27%, V 23%"}, {"frequency_cm-1": 87, "symmetry": "B3g", "allowed_in": "Raman", "gruneisen_parameter": null, "slope_cm-1_per_GPa": null, "kinetic_energy_and_motion": "Ag 51%, Se 24%, O 24%"}, {"frequency_cm-1": 89, "symmetry": "B2u", "allowed_in": "infrared", "gruneisen_parameter": null, "slope_cm-1_per_GPa": null, "kinetic_energy_and_motion": "Se 47%, O 26%"}, {"frequency_cm-1": 91, "symmetry": "Au", "allowed_in": "neither Raman nor infrared", "gruneisen_parameter": null, "slope_cm-1_per_GPa": null, "kinetic_energy_and_motion": "O 53%, Se 41%"}, {"frequency_cm-1": 91, "symmetry": "B3u", "allowed_in": "infrared", "gruneisen_parameter": null, "slope_cm-1_per_GPa": null, "kinetic_energy_and_motion": "Ag 67%, Se 15%"}, {"frequency_cm-1": 94, "symmetry": "B1g", "allowed_in": "Raman", "gruneisen_parameter": null, "slope_cm-1_per_GPa": null, "kinetic_energy_and_motion": "Se 43%, Ag 27%, O 21%"}, {"frequency_cm-1": 95, "symmetry": "Ag", "allowed_in": "Raman", "gruneisen_parameter": null, "slope_cm-1_per_GPa": null, "kinetic_energy_and_motion": "Ag 98%"}, {"frequency_cm-1": 107, "symmetry": "B1g", "allowed_in": "Raman", "gruneisen_parameter": null, "slope_cm-1_per_GPa": null, "kinetic_energy_and_motion": "Ag 55%, O 18%"}, {"frequency_cm-1": 110, "symmetry": "B2g", "allowed_in": "Raman", "gruneisen_parameter": null, "slope_cm-1_per_GPa": null, "kinetic_energy_and_motion": "Ag 81%, O 17%"}, {"frequency_cm-1": 121, "symmetry": "B3g", "allowed_in": "Raman", "gruneisen_parameter": null, "slope_cm-1_per_GPa": null, "kinetic_energy_and_motion": "Ag 48%, O 32%, Se 17%"}, {"frequency_cm-1": 129, "symmetry": "B2u", "allowed_in": "infrared", "gruneisen_parameter": null, "slope_cm-1_per_GPa": null, "kinetic_energy_and_motion": "Ag 65%, O 18%"}, {"frequency_cm-1": 129, "symmetry": "Au", "allowed_in": "neither Raman nor infrared", "gruneisen_parameter": null, "slope_cm-1_per_GPa": null, "kinetic_energy_and_motion": "O 97%"}, {"frequency_cm-1": 134, "symmetry": "B3g", "allowed_in": "Raman", "gruneisen_parameter": null, "slope_cm-1_per_GPa": null, "kinetic_energy_and_motion": "O 91%"}, {"frequency_cm-1": 136, "symmetry": "Ag", "allowed_in": "Raman", "gruneisen_parameter": null, "slope_cm-1_per_GPa": null, "kinetic_energy_and_motion": "Se 60%, O 33%"}, {"frequency_cm-1": 143, "symmetry": "B1u", "allowed_in": "infrared", "gruneisen_parameter": null, "slope_cm-1_per_GPa": null, "kinetic_energy_and_motion": "O 62%, V 19%, Se 19%"}, {"frequency_cm-1": 143, "symmetry": "B3u", "allowed_in": "infrared", "gruneisen_parameter": null, "slope_cm-1_per_GPa": null, "kinetic_energy_and_motion": "O 53%, Se 29%"}, {"frequency_cm-1": 147, "symmetry": "Ag", "allowed_in": "Raman", "gruneisen_parameter": null, "slope_cm-1_per_GPa": null, "kinetic_energy_and_motion": "O 47%, Se 36%"}, {"frequency_cm-1": 148, "symmetry": "B2u", "allowed_in": "infrared", "gruneisen_parameter": null, "slope_cm-1_per_GPa": null, "kinetic_energy_and_motion": "O 35%, Se 29%, V 25%"}, {"frequency_cm-1": 150, "symmetry": "B1g", "allowed_in": "Raman", "gruneisen_parameter": null, "slope_cm-1_per_GPa": null, "kinetic_energy_and_motion": "Se 44%, O 36%"}, {"frequency_cm-1": 154, "symmetry": "B2g", "allowed_in": "Raman", "gruneisen_parameter": null, "slope_cm-1_per_GPa": null, "kinetic_energy_and_motion": "O 54%, Se 29%"}, {"frequency_cm-1": 154, "symmetry": "B3u", "allowed_in": "infrared", "gruneisen_parameter": null, "slope_cm-1_per_GPa": null, "kinetic_energy_and_motion": "Se 43%, Ag 39%, O 18%"}, {"frequency_cm-1": 187, "symmetry": "Au", "allowed_in": "neither Raman nor infrared", "gruneisen_parameter": null, "slope_cm-1_per_GPa": null, "kinetic_energy_and_motion": "O 74%, Se 23%"}, {"frequency_cm-1": 188, "symmetry": "B3g", "allowed_in": "Raman", "gruneisen_parameter": null, "slope_cm-1_per_GPa": null, "kinetic_energy_and_motion": "O 74%, Se 21%"}, {"frequency_cm-1": 197, "symmetry": "B1u", "allowed_in": "infrared", "gruneisen_parameter": null, "slope_cm-1_per_GPa": null, "kinetic_energy_and_motion": "O 89%"}, {"frequency_cm-1": 206, "symmetry": "B2g", "allowed_in": "Raman", "gruneisen_parameter": null, "slope_cm-1_per_GPa": null, "kinetic_energy_and_motion": "O 93%"}, {"frequency_cm-1": 210, "symmetry": "Au", "allowed_in": "neither Raman nor infrared", "gruneisen_parameter": null, "slope_cm-1_per_GPa": null, "kinetic_energy_and_motion": "O 86%"}, {"frequency_cm-1": 219, "symmetry": "B3g", "allowed_in": "Raman", "gruneisen_parameter": null, "slope_cm-1_per_GPa": null, "kinetic_energy_and_motion": "O 91%"}, {"frequency_cm-1": 227, "symmetry": "Ag", "allowed_in": "Raman", "gruneisen_parameter": null, "slope_cm-1_per_GPa": null, "kinetic_energy_and_motion": "O 61%, V 27%"}, {"frequency_cm-1": 228, "symmetry": "B3u", "allowed_in": "infrared", "gruneisen_parameter": null, "slope_cm-1_per_GPa": null, "kinetic_energy_and_motion": "O 62%, V 27%"}, {"frequency_cm-1": 252, "symmetry": "B2u", "allowed_in": "infrared", "gruneisen_parameter": null, "slope_cm-1_per_GPa": null, "kinetic_energy_and_motion": "V 54%, O 28%, Se 19%"}, {"frequency_cm-1": 255, "symmetry": "B1g", "allowed_in": "Raman", "gruneisen_parameter": null, "slope_cm-1_per_GPa": null, "kinetic_energy_and_motion": "V 57%, O 26%, Se 17%"}, {"frequency_cm-1": 263, "symmetry": "B1g", "allowed_in": "Raman", "gruneisen_parameter": null, "slope_cm-1_per_GPa": null, "kinetic_energy_and_motion": "O 98%"}, {"frequency_cm-1": 268, "symmetry": "B2u", "allowed_in": "infrared", "gruneisen_parameter": null, "slope_cm-1_per_GPa": null, "kinetic_energy_and_motion": "O 97%"}, {"frequency_cm-1": 279, "symmetry": "B1u", "allowed_in": "infrared", "gruneisen_parameter": null, "slope_cm-1_per_GPa": null, "kinetic_energy_and_motion": "O 89%"}, {"frequency_cm-1": 279, "symmetry": "B2g", "allowed_in": "Raman", "gruneisen_parameter": null, "slope_cm-1_per_GPa": null, "kinetic_energy_and_motion": "O 89%"}, {"frequency_cm-1": 290, "symmetry": "Ag", "allowed_in": "Raman", "gruneisen_parameter": null, "slope_cm-1_per_GPa": null, "kinetic_energy_and_motion": "O 91%"}, {"frequency_cm-1": 304, "symmetry": "B3u", "allowed_in": "infrared", "gruneisen_parameter": null, "slope_cm-1_per_GPa": null, "kinetic_energy_and_motion": "O 89%"}, {"frequency_cm-1": 334, "symmetry": "B3g", "allowed_in": "Raman", "gruneisen_parameter": null, "slope_cm-1_per_GPa": null, "kinetic_energy_and_motion": "O 100%"}, {"frequency_cm-1": 334, "symmetry": "Au", "allowed_in": "neither Raman nor infrared", "gruneisen_parameter": null, "slope_cm-1_per_GPa": null, "kinetic_energy_and_motion": "O 100%"}, {"frequency_cm-1": 342, "symmetry": "B1g", "allowed_in": "Raman", "gruneisen_parameter": null, "slope_cm-1_per_GPa": null, "kinetic_energy_and_motion": "O 87%"}, {"frequency_cm-1": 343, "symmetry": "B2u", "allowed_in": "infrared", "gruneisen_parameter": null, "slope_cm-1_per_GPa": null, "kinetic_energy_and_motion": "O 89%"}, {"frequency_cm-1": 348, "symmetry": "B2u", "allowed_in": "infrared", "gruneisen_parameter": null, "slope_cm-1_per_GPa": null, "kinetic_energy_and_motion": "O 64%, V 31%"}, {"frequency_cm-1": 356, "symmetry": "Ag", "allowed_in": "Raman", "gruneisen_parameter": null, "slope_cm-1_per_GPa": null, "kinetic_energy_and_motion": "O 88%"}, {"frequency_cm-1": 357, "symmetry": "B3u", "allowed_in": "infrared", "gruneisen_parameter": null, "slope_cm-1_per_GPa": null, "kinetic_energy_and_motion": "O 88%"}, {"frequency_cm-1": 362, "symmetry": "B1g", "allowed_in": "Raman", "gruneisen_parameter": null, "slope_cm-1_per_GPa": null, "kinetic_energy_and_motion": "O 74%, V 17%"}, {"frequency_cm-1": 391, "symmetry": "Ag", "allowed_in": "Raman", "gruneisen_parameter": null, "slope_cm-1_per_GPa": null, "kinetic_energy_and_motion": "O 69%, V 29%"}, {"frequency_cm-1": 392, "symmetry": "B3u", "allowed_in": "infrared", "gruneisen_parameter": null, "slope_cm-1_per_GPa": null, "kinetic_energy_and_motion": "O 70%, V 29%"}, {"frequency_cm-1": 394, "symmetry": "B1u", "allowed_in": "infrared", "gruneisen_parameter": null, "slope_cm-1_per_GPa": null, "kinetic_energy_and_motion": "O 80%"}, {"frequency_cm-1": 399, "symmetry": "B2g", "allowed_in": "Raman", "gruneisen_parameter": null, "slope_cm-1_per_GPa": null, "kinetic_energy_and_motion": "O 82%"}, {"frequency_cm-1": 429, "symmetry": "B2u", "allowed_in": "infrared", "gruneisen_parameter": null, "slope_cm-1_per_GPa": null, "kinetic_energy_and_motion": "O 75%, V 18%"}, {"frequency_cm-1": 433, "symmetry": "Au", "allowed_in": "neither Raman nor infrared", "gruneisen_parameter": null, "slope_cm-1_per_GPa": null, "kinetic_energy_and_motion": "O 81%"}, {"frequency_cm-1": 437, "symmetry": "B3g", "allowed_in": "Raman", "gruneisen_parameter": null, "slope_cm-1_per_GPa": null, "kinetic_energy_and_motion": "O 76%, V 17%"}, {"frequency_cm-1": 443, "symmetry": "B3u", "allowed_in": "infrared", "gruneisen_parameter": null, "slope_cm-1_per_GPa": null, "kinetic_energy_and_motion": "O 52%, V 41%"}, {"frequency_cm-1": 445, "symmetry": "Ag", "allowed_in": "Raman", "gruneisen_parameter": null, "slope_cm-1_per_GPa": null, "kinetic_energy_and_motion": "O 51%, V 43%"}, {"frequency_cm-1": 447, "symmetry": "B1g", "allowed_in": "Raman", "gruneisen_parameter": null, "slope_cm-1_per_GPa": null, "kinetic_energy_and_motion": "O 80%, V 19%"}, {"frequency_cm-1": 457, "symmetry": "Au", "allowed_in": "neither Raman nor infrared", "gruneisen_parameter": null, "slope_cm-1_per_GPa": null, "kinetic_energy_and_motion": "V 68%, O 31%"}, {"frequency_cm-1": 459, "symmetry": "B3g", "allowed_in": "Raman", "gruneisen_parameter": null, "slope_cm-1_per_GPa": null, "kinetic_energy_and_motion": "V 62%, O 37%"}, {"frequency_cm-1": 511, "symmetry": "B2u", "allowed_in": "infrared", "gruneisen_parameter": null, "slope_cm-1_per_GPa": null, "kinetic_energy_and_motion": "O 84%"}, {"frequency_cm-1": 516, "symmetry": "B1u", "allowed_in": "infrared", "gruneisen_parameter": null, "slope_cm-1_per_GPa": null, "kinetic_energy_and_motion": "O 100%; stretches V–O"}, {"frequency_cm-1": 517, "symmetry": "B2g", "allowed_in": "Raman", "gruneisen_parameter": null, "slope_cm-1_per_GPa": null, "kinetic_energy_and_motion": "O 100%; stretches V–O"}, {"frequency_cm-1": 543, "symmetry": "B1g", "allowed_in": "Raman", "gruneisen_parameter": null, "slope_cm-1_per_GPa": null, "kinetic_energy_and_motion": "O 81%"}, {"frequency_cm-1": 560, "symmetry": "B3u", "allowed_in": "infrared", "gruneisen_parameter": null, "slope_cm-1_per_GPa": null, "kinetic_energy_and_motion": "O 60%, V 30%"}, {"frequency_cm-1": 561, "symmetry": "Ag", "allowed_in": "Raman", "gruneisen_parameter": null, "slope_cm-1_per_GPa": null, "kinetic_energy_and_motion": "O 61%, V 29%"}, {"frequency_cm-1": 599, "symmetry": "B2g", "allowed_in": "Raman", "gruneisen_parameter": null, "slope_cm-1_per_GPa": null, "kinetic_energy_and_motion": "O 82%, Se 17%; stretches Se–O"}, {"frequency_cm-1": 599, "symmetry": "B1u", "allowed_in": "infrared", "gruneisen_parameter": null, "slope_cm-1_per_GPa": null, "kinetic_energy_and_motion": "O 82%, Se 16%; stretches Se–O"}, {"frequency_cm-1": 605, "symmetry": "B3g", "allowed_in": "Raman", "gruneisen_parameter": null, "slope_cm-1_per_GPa": null, "kinetic_energy_and_motion": "O 75%, Se 16%; stretches Se–O"}, {"frequency_cm-1": 606, "symmetry": "Au", "allowed_in": "neither Raman nor infrared", "gruneisen_parameter": null, "slope_cm-1_per_GPa": null, "kinetic_energy_and_motion": "O 75%, Se 16%; stretches Se–O"}, {"frequency_cm-1": 682, "symmetry": "B2u", "allowed_in": "infrared", "gruneisen_parameter": null, "slope_cm-1_per_GPa": null, "kinetic_energy_and_motion": "O 87%; stretches Se–O"}, {"frequency_cm-1": 757, "symmetry": "B1g", "allowed_in": "Raman", "gruneisen_parameter": null, "slope_cm-1_per_GPa": null, "kinetic_energy_and_motion": "O 86%; stretches Se–O"}, {"frequency_cm-1": 757, "symmetry": "Ag", "allowed_in": "Raman", "gruneisen_parameter": null, "slope_cm-1_per_GPa": null, "kinetic_energy_and_motion": "O 86%; stretches Se–O"}, {"frequency_cm-1": 759, "symmetry": "B3u", "allowed_in": "infrared", "gruneisen_parameter": null, "slope_cm-1_per_GPa": null, "kinetic_energy_and_motion": "O 86%; stretches Se–O"}, {"frequency_cm-1": 824, "symmetry": "B2u", "allowed_in": "infrared", "gruneisen_parameter": null, "slope_cm-1_per_GPa": null, "kinetic_energy_and_motion": "O 90%; stretches Se–O"}, {"frequency_cm-1": 824, "symmetry": "B3u", "allowed_in": "infrared", "gruneisen_parameter": null, "slope_cm-1_per_GPa": null, "kinetic_energy_and_motion": "O 90%; stretches Se–O"}, {"frequency_cm-1": 826, "symmetry": "Ag", "allowed_in": "Raman", "gruneisen_parameter": null, "slope_cm-1_per_GPa": null, "kinetic_energy_and_motion": "O 90%; stretches Se–O"}, {"frequency_cm-1": 826, "symmetry": "B1g", "allowed_in": "Raman", "gruneisen_parameter": null, "slope_cm-1_per_GPa": null, "kinetic_energy_and_motion": "O 89%; stretches Se–O"}, {"frequency_cm-1": 917, "symmetry": "B2u", "allowed_in": "infrared", "gruneisen_parameter": null, "slope_cm-1_per_GPa": null, "kinetic_energy_and_motion": "O 87%; stretches V–O"}, {"frequency_cm-1": 949, "symmetry": "B1g", "allowed_in": "Raman", "gruneisen_parameter": null, "slope_cm-1_per_GPa": null, "kinetic_energy_and_motion": "O 79%, V 21%; stretches V–O"}, {"frequency_cm-1": 968, "symmetry": "Ag", "allowed_in": "Raman", "gruneisen_parameter": null, "slope_cm-1_per_GPa": null, "kinetic_energy_and_motion": "O 77%, V 22%; stretches V–O"}, {"frequency_cm-1": 968, "symmetry": "B3u", "allowed_in": "infrared", "gruneisen_parameter": null, "slope_cm-1_per_GPa": null, "kinetic_energy_and_motion": "O 77%, V 22%; stretches V–O"}, {"frequency_cm-1": 968, "symmetry": "B2u", "allowed_in": "infrared", "gruneisen_parameter": null, "slope_cm-1_per_GPa": null, "kinetic_energy_and_motion": "O 83%, V 17%; stretches V–O"}, {"frequency_cm-1": 971, "symmetry": "B1g", "allowed_in": "Raman", "gruneisen_parameter": null, "slope_cm-1_per_GPa": null, "kinetic_energy_and_motion": "O 87%; stretches V–O"}], "bulk_modulus_GPa": 43, "percent_change_of_axes_for_1_percent_of_volume": {"a": 0.99, "b": -0.03, "c": 0.03}}, "ground_state": {"method": "r²SCAN", "program": "dft", "energy_above_hull_meV_per_atom": 0, "magnetic_order": "none"}, "notes_on_the_results": {"notes": ["An imaginary frequency means that in r²SCAN the crystal would distort along that vibration. Moving the atoms along the vibration at 187i cm⁻¹ would lower the space group to Pca2_1.", "No shift counts as a value, since the structure is unstable as calculated.", "Its harmonic spectrum, by frozen waves, has a mode of 194i cm⁻¹ at q = (1/2, 0, 0), so the crystal may distort at 0 K, and all of this is for the undistorted structure."]}, "run_times": {"this_property": ["r²SCAN relaxation in a fixed cell, 8 runs (32 atoms, 96 k-points): from 32 s (4 steps) to 61 s (6 steps) on 16 vCPUs (AMD EPYC), summing to 5.9 min.", "r²SCAN DFPT Γ-point phonons with their ground state, 3 runs (32 atoms, 96 k-points): 4.4 to 8.1 min each on 16 vCPUs (Intel Xeon), summing to 18 min.", "Together these used 6.3 vCPU-hours."]}}